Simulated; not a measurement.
{"formula": "CaGaGe", "space_group": "C2/m", "property": "orbital make-up of the electronic states", "method": {"name": "r²SCAN, with Löwdin's projections of the states", "program": "our DFT code", "known_error": "In our tests on 61 crystals, our DFT code and VASP agreed within 0.05 eV on a centre and 1 point on a share nine times in ten, but another choice of orbitals often changes a share by 10 to 60% of itself, and typically moves a centre by 0.1 eV, or by 0.3 for an early metal's d and 0.7 for a metal's p."}, "notes": ["Our DFT code projects the states on free atoms' orbitals, made orthogonal by Löwdin's method, and our own script averages over energy, so counts and shares are approximate.", "A shell's centre is the mean energy of the middle 80% of its filled states, over all its element's atoms, and its marks are the means around their 10% and 90% points. Its count includes its share of the bonds, so a formally empty shell has one too.", "Energies are from the Fermi level, and states are counted down to −17 eV. A shell may have gaps between its marks, so its centre is a mean and needn't be a level. Weight in a distant band can pull a mark far out, and the centre too.", "Densities of states are of both spins, and are converged to about 5%, except beside narrow peaks and in dips. Those at the Fermi level are averaged over about 0.1 eV, so beside a steep edge they take in its tail.", "The rest of the states lies in shells that aren't named, such as most elements' outer s, or in no orbital, as between the atoms. Most metals' empty p shells aren't projected on, so their neighbours' counts and shares take in part of that weight.", "The empty d shell of Ca is projected on for the shares, and not for the counts.", "The d shell of Ca is wide enough to take in part of the neighbours' states, so its weight at the Fermi level can be too high."], "structure": {"cell": {"a": 10.782, "b": 4.136, "c": 7.156, "beta": 125.83}, "sites": [["Ca", "4i", 0.0569, 0, 0.3162], ["Ga", "4i", 0.3482, 0, 0.9344], ["Ge", "4i", 0.3167, 0, 0.2773]], "relaxed_in": "r²SCAN", "starting_structure": "a calculated one from the Alexandria database"}, "values": {"filled_shells": {"Ga 4s": {"electrons_per_atom": 1.2, "centre_eV": -6.88, "lower_mark_eV": -10.7, "upper_mark_eV": -2.7}, "Ga 4p": {"electrons_per_atom": 2.3, "centre_eV": -3.9, "lower_mark_eV": -9.5, "upper_mark_eV": -1.2}, "Ge 4s": {"electrons_per_atom": 1.5, "centre_eV": -8.59, "lower_mark_eV": -10.9, "upper_mark_eV": -3.6}, "Ge 4p": {"electrons_per_atom": 3.3, "centre_eV": -2.93, "lower_mark_eV": -6.5, "upper_mark_eV": -0.9}}, "states_at_the_fermi_level_per_eV_per_atom": 0.23, "mean_states_per_eV_per_atom_in_ranges_from_the_fermi_level": {"−1.5 to 0 eV": 0.31, "−0.3 to 0 eV": 0.18, "0 to 0.3 eV": 0.29, "0 to 1.5 eV": 0.45}, "shares_at_the_fermi_level_percent": {"Ca 3d": 30, "Ge 4p": 24, "Ga 4p": 23, "Ga 4s": 10, "Ge 4s": 4, "the rest": 9}, "states_at_the_fermi_level_per_eV_per_atom_of_its_element": {"Ca 3d": 0.2, "Ga 4s": 0.066, "Ga 4p": 0.16, "Ge 4s": 0.029, "Ge 4p": 0.16}}, "ground_state": {"method": "r²SCAN", "program": "our DFT code", "energy_above_hull_meV_per_atom": 75, "magnetic_order": "none"}, "notes_on_the_results": {"notes": ["Within 1.5 eV of the Fermi level the density of states, per eV and atom and averaged over about 0.1 eV, is highest (0.65) at +1.25 eV. Within 1.5 eV of the Fermi level it is lowest (0.17) at −0.20 eV.", "The remaining notes are on the crystal's structure and ground state.", "The crystal lies 75 meV per atom above another structure of this formula, a measured one (COD 1539877) in space group P6_3/mmc."]}, "run_times": {"this_property": ["Our DFT code, r²SCAN single point with density of states, 2 runs (6 atoms, 10×10×10 k-mesh, 18×18×18 k-mesh for the density of states): 66 to 76 s each on 16 vCPUs (Intel Xeon).", "Of these, the runs added for the analysis of the shells (methods run: r²SCAN) used 20 vCPU-minutes.", "Of these, the runs added for the analysis of the Fermi level (methods run: r²SCAN) used 18 vCPU-minutes.", "A calculation may also rest on runs that weren't added for it."]}}